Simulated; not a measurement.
{"formula": "CaUO4", "space_group": "R-3m", "property": "Seebeck coefficient against doping and temperature", "of": {"carriers": "electrons"}, "method": {"name": "Boltzmann equation at a constant relaxation time, on r²SCAN's bands with spin–orbit coupling", "program": "The DFT code and BoltzTraP2 26.3.1", "known_error": "In our only tests with gaps over 1 eV in r²SCAN, on three oxides and TiCoSb, whose gaps reach 2.2 eV, it fell short of all 14 measured coefficients, typically by a third."}, "notes": ["BoltzTraP2 interpolated the bands from 153 k-points that symmetry leaves distinct, and misses further points near the edges by about 1 meV.", "Each mass is that of one parabolic band with as many electrons and the same conductivity or Seebeck coefficient.", "While one sign of carrier conducts, the coefficient depends on how the relaxation time changes with energy, and not on its length. The second set of values has scattering in proportion to the density of states, which in doped crystals missed measurements by more, nearly always falling short, and sometimes had the wrong sign.", "Doping only moves the Fermi level in the static crystal's bands, which is crude at 10²¹ per cm³. Phonon drag and polarons are left out, and whether the crystal can be so doped or so heated isn't calculated.", "The remaining notes are on the crystal's structure and ground state.", "Where empty 5f levels set the gap, that in r²SCAN can be far narrower than a hybrid functional's, and we haven't tested it against measurement.", "With spin–orbit coupling a gap in r²SCAN is usually too narrow, so it needn't be nearer the real one than the gap without."], "caution": "Some of these results are doubtful; see the notes after them.", "values": {"net_doping_per_cm3": [1e+18, 1e+19, 1e+20, 1e+21], "seebeck_coefficient_microvolt_per_K": {"300 K": [-814, -615, -417, -220], "600 K": [-861, -663, -464, -265], "900 K": [-879, -681, -482, -282]}, "seebeck_coefficient_with_scattering_by_density_of_states_microvolt_per_K": {"300 K": [-784, -586, -388, -198], "600 K": [-879, -681, -483, -288], "900 K": [-910, -711, -513, -315]}, "seebeck_coefficient_by_axis_microvolt_per_K": {"a": {"300 K": [-815, -616, -418, -221], "600 K": [-862, -663, -465, -266], "900 K": [-879, -681, -482, -283]}, "c": {"300 K": [-736, -537, -339, -142], "600 K": [-791, -593, -394, -194], "900 K": [-821, -622, -424, -224]}}, "conductivity_over_relaxation_time_1e18_per_ohm_m_s": {"300 K": [0.0043, 0.043, 0.43, 4.1], "600 K": [0.0031, 0.031, 0.31, 3.0], "900 K": [0.0025, 0.025, 0.25, 2.4]}, "conductivity_over_relaxation_time_by_axis_1e18_per_ohm_m_s": {"a": {"300 K": [0.0064, 0.064, 0.63, 6.1], "600 K": [0.0047, 0.047, 0.47, 4.5], "900 K": [0.0037, 0.037, 0.37, 3.6]}, "c": {"300 K": [0.00019, 0.0019, 0.018, 0.14], "600 K": [7.5e-05, 0.00075, 0.0074, 0.065], "900 K": [4.4e-05, 0.00044, 0.0044, 0.04]}}, "fermi_level_above_the_conduction_band_bottom_eV": {"300 K": [-0.19, -0.13, -0.07, 0.0], "600 K": [-0.43, -0.31, -0.19, -0.07], "900 K": [-0.68, -0.5, -0.32, -0.14]}, "conductivity_mass_in_electron_masses": {"300 K": [6.5, 6.5, 6.6, 6.9], "600 K": [9.0, 9.0, 9.0, 9.3], "900 K": [11, 11, 11, 12]}, "seebeck_mass_in_electron_masses": {"300 K": [12, 12, 12, 11], "600 K": [8.6, 8.6, 8.6, 8.3], "900 K": [6.6, 6.6, 6.6, 6.3]}, "highest_power_factor_over_relaxation_time_1e10_W_per_m_K2_s": {"300 K": 20, "600 K": 21, "900 K": 19}, "doping_at_that_power_factor_per_cm3": {"300 K": 1e+21, "600 K": 1e+21, "900 K": 1e+21}, "seebeck_coefficient_at_that_power_factor_microvolt_per_K": {"300 K": -220, "600 K": -265, "900 K": -282}, "gap_of_these_bands_eV": 2.33}, "structure": {"cell": {"a": 3.874, "c": 17.617}, "sites": [["Ca", "3a", 0, 0, 0], ["U", "3b", 0, 0, 0.5], ["O", "6c", 0, 0, 0.137], ["O", "6c", 0, 0, 0.3884]], "relaxed_in": "r²SCAN", "starting_structure": "a calculated one from the Materials Project"}, "ground_state": {"method": "r²SCAN", "program": "dft", "energy_above_hull_meV_per_atom": 0, "magnetic_order": "none"}, "notes_on_the_results": {"notes": ["The electrons are so heavy that they may hop rather than move in bands, which the calculation assumes.", "The bands have a gap of 2.33 eV, against a gap of 2.51 eV without spin–orbit coupling. r²SCAN puts empty f bands too low and filled ones too high, so these results would be unreliable if the narrow f bands of U lay near a band edge, which this calculation doesn't tell.", "Within 0.3 eV of their bottom, the conduction bands have minima at the zone-boundary point k = (0.5, 0, 0.5) (3 valleys). Here k is in the reciprocal axes of the conventional cell. Valleys with a barrier of under 15 meV between them count as one.", "The electrons are so heavy that their band is probably the f band of U, so these values are unreliable.", "The values without an axis are for grains of all orientations side by side. It can conduct under 5% as well along c as it does at best, so the coefficient there is of little use.", "The highest power factor is sought among the dopings of 10¹⁷ to 10²¹ per cm³ that give the coefficient the carriers' own sign, and leave the Fermi level within 0.5 eV of the gap. At 300, 600 and 900 K it is still rising at one of those limits."]}, "run_times": {"this_property": ["r²SCAN+SOC single point with band energies (6 atoms, 108 k-points, bands at 58 k-points): 18 s on 4 vCPUs (Intel Xeon).", "r²SCAN+SOC single point with band energies (6 atoms, 108 k-points, bands at 135 k-points): 8 s on 16 vCPUs (AMD EPYC).", "BoltzTraP2, band interpolation and Boltzmann transport (6 atoms, 8 bands, 153 irreducible k-points): 7 s on 4 vCPUs (AMD EPYC).", "BoltzTraP2, band interpolation and search for valleys (6 atoms, 8 bands, 153 irreducible k-points): 2 s on 4 vCPUs (AMD EPYC).", "Together these used 3.9 vCPU-minutes."]}}